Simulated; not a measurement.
{"formula": "CaRhIrAs2", "space_group": "I-4m2", "property": "electric field gradients and quadrupole couplings", "method": {"name": "r²SCAN", "program": "dft", "known_error": "These runs use's own PAW data, which differ from the ground state's."}, "notes": ["The gradients are for atoms at rest. Vzz is the tensor's principal value of largest size. A coupling is the size of eQVzz/h, for the isotope's tabulated quadrupole moment Q (Stone, IAEA, INDC(NDS)-0833, 2021).", "Spin–orbit coupling is left out, which can move the gradients at and beside Ir. In our tests it moved some heavy elements' by next to nothing, and Bi's in Bi₂Se₃ by over half."], "caution": "Some of these results are doubtful; see the notes after them.", "values": {"sites": {"Ca": {"Vzz_1e21_V_per_m2": -0.6, "asymmetry": 0.0, "isotope": "43Ca", "quadrupole_coupling_size_MHz": 0.592, "highest_NQR_line_MHz": 0.127}, "Rh": {"Vzz_1e21_V_per_m2": 1.04, "asymmetry": 0.0}, "Ir": {"Vzz_1e21_V_per_m2": 3.86, "asymmetry": 0.0, "Vzz_axis": "along c", "isotope": "191Ir", "quadrupole_coupling_size_MHz": 76.2, "highest_NQR_line_MHz": 38.1}, "As": {"Vzz_1e21_V_per_m2": -1.75, "asymmetry": 0.58, "isotope": "75As", "quadrupole_coupling_size_MHz": 13.2, "highest_NQR_line_MHz": 6.95}}}, "structure": {"cell": {"a": 4.021, "c": 11.62}, "sites": [["Ca", "2a", 0, 0, 0], ["Rh", "2c", 0, 0.5, 0.25], ["Ir", "2d", 0, 0.5, 0.75], ["As", "4e", 0, 0, 0.3707]], "relaxed_in": "r²SCAN", "starting_structure": "a calculated one from the Alexandria database"}, "ground_state": {"method": "r²SCAN", "program": "dft", "energy_above_hull_meV_per_atom": 73, "magnetic_order": "none"}, "notes_on_the_results": {"notes": ["By Löwdin's projections in the DFT code, Ir's d orbitals hold 8.09 electrons, and dxy + dx²−y² − (dxz + dyz)/2 − dz² is −0.12, with z along the axis of Vzz. These counts move charge from anions to cations, so they compare only between sites with like neighbours, and to about 0.03 electron. A positive imbalance makes Vzz more positive, but uneven p orbitals, which aren't counted, often outweigh it.", "The gradient at Ir is less sure than the known error says.", "At Ca, Rh and As, a coarser mesh of k-points may change the gradient by up to a quarter, or by 0.04 × 10²¹ V/m² where it is small."]}, "run_times": {"this_property": ["r²SCAN single point with electric field gradients (5 atoms, 4,000 k-points): 91 s on 4 vCPUs (Intel Xeon).", "r²SCAN single point with electric field gradients on a coarser k-mesh as a check (5 atoms, 2,048 k-points): 30 s on 4 vCPUs (Intel Xeon).", "r²SCAN single point (5 atoms, 864 k-points): 19 s on 4 vCPUs (AMD EPYC).", "Together these used 9.3 vCPU-minutes."]}}